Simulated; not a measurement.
{"formula": "Sr3MgSn3", "space_group": "C2/m", "property": "Bader charges", "method": {"name": "r²SCAN, with Bader's analysis of the density", "program": "our DFT code", "known_error": "In our tests on over 100 crystals, our DFT code's and VASP's mean charges of an element differed by 0.01 e in the median, and by about 0.3 e at most, in perchlorates, where our DFT code's match a calculation with all the electrons."}, "notes": ["Sites are numbered by element in the order of the structure's list, and are given only where an element's atoms differ by 0.05 e or more.", "A Bader charge is not an oxidation state: in a salt it's usually smaller, and in an alloy it also counts how the atoms share the space.", "Our own script averages the atoms' charges, and gives any maximum of the density on a bond between two like atoms of a non-metal or metalloid to those atoms.", "Electrons between the atoms, as in an electride, count as an atom's unless the density has a maximum there.", "The values leave out spin–orbit coupling."], "values": {"mean_charges_e": {"Sr": 1.33, "Mg": 1.37, "Sn": -1.79}, "charges_of_unlike_sites_e": {"Sn1": -2.1, "Sn2": -1.36, "Sn3": -1.91}, "mean_basin_volumes_Å3": {"Sr": 22.7, "Mg": 9.6, "Sn": 50.5}}, "structure": {"cell": {"a": 12.215, "b": 5.042, "c": 15.927, "beta": 110.79}, "sites": [["Sr", "4i", 0.0231, 0, 0.3785], ["Sr", "4i", 0.0967, 0, 0.9215], ["Sr", "4i", 0.2406, 0, 0.2241], ["Mg", "4i", 0.2615, 0, 0.5922], ["Sn", "4i", 0.3718, 0, 0.4524], ["Sn", "4i", 0.3859, 0, 0.9241], ["Sn", "4i", 0.4613, 0, 0.766]], "relaxed_in": "r²SCAN", "starting_structure": "a calculated one from the Alexandria database"}, "ground_state": {"method": "r²SCAN", "program": "our DFT code", "energy_above_hull_meV_per_atom": 26, "magnetic_order": "none"}, "run_times": {"this_property": ["Our DFT code, r²SCAN single point with Bader charges (14 atoms, 225 k-points): 22 s on 16 vCPUs (AMD EPYC)."]}}